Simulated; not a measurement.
{"formula": "Nb2FeAu", "space_group": "P4/mmm", "property": "altermagnetism and spin splitting", "method": {"name": "r²SCAN", "program": "dft", "known_error": "Its classing of a given order agreed with a second analysis for all 137 antiferromagnets in our tests, so it is as sure as the calculated order and structure."}, "notes": ["In the calculated order, spins are opposed in half of the Fe–Fe pairs at 2.91 Å and in all at 4.12 Å. The real crystal's pattern can be another.", "The values leave out spin–orbit coupling.", "The remaining notes are on the crystal's structure and ground state.", "r²SCAN puts the magnetic metals Cr, Fe and Co too low in energy beside many of their compounds, so one that has been made can seem unstable, most of all where that element is among its competing phases.", "r²SCAN can give a metal moments that are too large, or that the real one lacks, and can choose the wrong order."], "caution": "The crystal's structure or ground state is in some doubt; see the notes after the results.", "values": {"is_altermagnet": false, "largest_spin_moment_within_a_sphere_μB": 2.1}, "structure": {"cell": {"a": 2.91, "c": 7.6}, "sites": [["Nb", "2g", 0, 0, 0.218], ["Fe", "1c", 0.5, 0.5, 0], ["Au", "1d", 0.5, 0.5, 0.5]], "relaxed_in": "r²SCAN", "starting_structure": "a calculated one from the Alexandria database"}, "ground_state": {"method": "r²SCAN", "program": "dft", "energy_above_hull_meV_per_atom": 112, "magnetic_order": "antiferromagnetic"}, "notes_on_the_results": {"notes": ["It isn't an altermagnet, since a translation takes one spin's atoms to the other's, which makes the two spins' bands the same at every k-point. None of the orders that were searched is one.", "The remaining notes are on the crystal's structure and ground state.", "In its magnetic order, a distortion strains the crystal by up to 1.1%, which is averaged out in the structure that is given."]}}